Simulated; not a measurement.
{"formula": "FeS2", "space_group": "Pnnm", "property": "quasiparticle band gap", "method": {"name": "G₀W₀ from r²SCAN with the DFT code's correction for the incomplete basis, without phonons or spin–orbit coupling", "program": "The DFT code, with the basis correction from", "known_error": "In our tests on 9 compounds of Fe, Co or Ni, G₀W₀ from r²SCAN with the basis correction and the self-energy's diagonal alone missed 9 measured band gaps by 0.3 eV on average (by 35% in the median) and by 0.4 at worst, and was too wide in 8 and too narrow in 1. Spin–orbit coupling was included in 7 of those tests."}, "notes": ["If the gap lies between d levels of Fe, it is among the least sure in GW, and can change by over 0.5 eV with the functional that GW starts from.", "Coordinates of k are in the reciprocal axes of the conventional cell."], "structure": {"cell": {"a": 4.431, "b": 5.401, "c": 3.379}, "sites": [["Fe", "2a", 0, 0, 0], ["S", "4g", 0.201, 0.3778, 0]], "relaxed_in": "r²SCAN", "starting_structure": "a measured one from the Crystallography Open Database"}, "values": {"band_gap_eV": 1.47, "gap_type": "indirect", "valence_top_at": "near k = (0.43, 0, 0)", "conduction_bottom_at": "zone-boundary point k = (0, 0.5, 0.5)", "least_direct_gap_eV": 1.67, "least_direct_gap_at": "near k = (0.43, 0, 0.15)", "numerical_error_eV": 0.25, "quasiparticle_weight_at_valence_top": 0.72, "quasiparticle_weight_at_conduction_bottom": 0.69, "gap_between_the_same_states_in_r²SCAN_eV": 1.34, "gap_between_the_same_states_with_bare_exchange_eV": 10.6}, "ground_state": {"method": "r²SCAN", "program": "dft", "energy_above_hull_meV_per_atom": 0, "band_gap_eV": 1.34, "magnetic_order": "none"}, "notes_on_the_results": {"notes": ["On 192 k-points, with the screening and the empty bands cut off at 100 eV, G₀W₀'s gap is an unconverged 1.85 eV between the final edge states. Extrapolating the mesh, from 64 and 192 points, changes that by 0.00 eV. The DFT code's own correction for the incomplete basis, taken from two further runs on that finer mesh, one without it and one with it and with the program's own choice of bands and screening cutoff, changes it by −0.38 eV. An edge lies between the mesh's points, where the correction is interpolated. The numerical error is about ±0.25 eV, mostly from the basis. The basis's share of that error isn't measured for this crystal, but is taken as 40% of the correction, and at least 0.25 eV.", "The compact d levels of Fe converge very slowly with the basis in GW, so where they form a band edge, the gap rests on the DFT code's correction for that basis, and may be off by a few tenths of an eV.", "As is usual, this G₀W₀ takes only the self-energy's diagonal, and linearises the quasiparticle equation. The weights Z are from the runs without the basis correction.", "The DFT code gives the quasiparticle levels and their correction for the basis, and our own scripts extrapolate them in k-points and interpolate them onto a denser mesh of k-points."]}, "run_times": {"this_property": ["G₀W₀@r²SCAN quasiparticle energies with their ground state (6 atoms, 64 k-points, 212 bands, 100 eV screening cutoff): 18 s on 4 vCPUs (AMD EPYC).", "G₀W₀@r²SCAN quasiparticle energies with their ground state (6 atoms, 192 k-points, 212 bands, 100 eV screening cutoff): 23 s on 16 vCPUs (AMD EPYC).", "r²SCAN single point with band energies (6 atoms, 120 k-points, bands at 51 k-points): 6 s on 4 vCPUs (AMD EPYC).", "G₀W₀@r²SCAN quasiparticle energies without the basis correction, with their ground state (6 atoms, 192 k-points, 212 bands, 100 eV screening cutoff): 73 s on 4 vCPUs (Intel Xeon).", "G₀W₀@r²SCAN quasiparticle energies with the basis correction, with their ground state (6 atoms, 192 k-points, 155 bands, 100 eV screening cutoff): 81 s on 4 vCPUs (Intel Xeon).", "Together these used 18 vCPU-minutes."]}}